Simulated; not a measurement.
{"film": "amorphous silicon oxycarbide with 9% C and no H", "gas": "HCl", "bond": "Si–C", "reaction": "Si–C + HCl → Si–Cl + H–C", "method": "Plane-wave PAW DFT in VASP 6.6.1, at Γ, in fixed periodic cells with one molecule and no spin. The learned potential PET-MAD, with D3(BJ), proposed paths from each bond's roomiest sides, chose the bonds that DFT repeats, and chose the optimiser's steps. r²SCAN+rVV10 converged every minimum and saddle on its own forces at 400 eV, and relaxed down both sides of each saddle. Vibrations, and the energies that an outcome or a doubt quotes, are also at those settings. The other energies are single points at those structures, at 600 eV and with harder PAW datasets for most non-metals, in r²SCAN+rVV10, r²SCAN, rev-vdW-DF2 and PBE0-D3(BJ), of which the last three may prefer other structures. The top and the products were also tried as a triplet and with opposed spins, in r²SCAN+rVV10.", "cells": "The film is modelled by 5 periodic cells, with no surface, which were chosen from 12 for a low energy and a wide gap. Each was built from chosen groups, with no dangling bond, by Wooten, Winer and Weaire's bond switching on our own rough springs, at a chosen 2.3 g/cm³, so its chemistry is assumed, and a deposited film has more defects. The learned potential PET-MAD-S 1.6 then relaxed each, with or without a brief anneal, and kept whichever of 50 or more local disturbances lowered it, and r²SCAN+rVV10 relaxed it to zero stress. This record uses 3 of them, with their atoms relaxed again in VASP.", "atoms_in_a_cell": {"Si": 42, "C": 10, "O": 64}, "check_against_measurements": "These reactions missed our check against the literature, which is thin, and covers only H₂O and H₂ at Si–O, Ge–O, Si–Si and Si–N. With zero-point energies, r²SCAN+rVV10's lowest energies of reaction were 0.5 to 1.6 eV under four measured enthalpies, in silica, a sodium silicate and amorphous silicon, with one sign right. That mean error of 1.1 eV, or 530% of their size, misses both our first mark of 35% and the looser 0.3 eV that replaced it. Looking afterwards, we found each measured value between our lowest and typical ones, so these quickly made cells' most strained bonds are probably weaker than those that such measurements see. Only two of three measured orders were right, as H₂ came out harder to free from silicon than from its nitride. Two barriers met their mark of 25% on average, which says little: H₂'s release from silicon was 36% too high, and SiO₂'s typical barrier for H₂O matched a value that a model only extrapolates from the growth of cracks.", "known_errors": "In 14 such reactions of small molecules, all four functionals put the top too low against CCSD(T), by 0.16 to 0.23 eV on average (12 to 18%). So their agreement doesn't bound the error, and a rate may be 10³ to 10⁴ times too high at 25 °C, though tunnelling would raise the true one. Their energies of reaction were 0.03 to 0.05 eV off (4 to 8%). At 26 bonds in films, none of them a sulphide or selenide, our second DFT code agreed in r²SCAN+rVV10 to about 0.01 eV (1 to 2%). So did a 2×2×2 mesh, but for In₂O₃ and silicon's Si–Si, where it was 0.05 to 0.08 eV higher (3 to 13%). The search can miss the molecule's lowest pose near a bond, which leaves a barrier too low. The rest is by the learned potential. In a cell twice as wide, tops moved by 0.05 eV on average (3%) and products by 0.08 eV (13%), mostly down. The choice of random bonds leaves a typical value unsure by about 0.2 eV (11% of a top, and 27% of an energy of reaction), and a lowest value depends on these cells' few most strained bonds. In eight cases of silicon's compounds with no metal, a search with twice the effort moved no lowest or median top or energy of reaction by over 0.07 eV (7% of their mean size).", "definitions": "The molecule H–Y splits across one of the film's bonds M–X, to give M–Y and X–H. Here M is Si, X is C, and Y is the molecule's Cl. Energies over the free gas include the strain of making room in a cell of fixed volume, which a surface would spare, and which can outweigh the bonds' own energies in a dense film or for a large molecule. The molecule reacts alone, inside the film. A second molecule, a surface, a charge or a radical can lower the barrier greatly. Other reactions, as where H goes to an atom that isn't bonded to M, weren't searched, and may be easier or end lower. These products too may lie lower once they have moved further apart. The top is the path's highest saddle, and the barrier counts from the lowest minimum found before it, which is usually the intact molecule near the bond or bound to M. Its way through the film to that minimum isn't included, and may be the slower step. The potential also proposed other forms of the molecule and of the products near the path's two ends, and the ways between those and the path weren't followed. The energy of reaction is that of the products' lowest form found. Where the film relaxed lower once the gas was taken away, energies count from that. Rates are for one bond, by harmonic transition-state theory, with no tunnelling or back reaction. Only the molecule, M, X and X's own H vibrate, none more softly than 60 cm⁻¹. A prefactor goes with the barrier as given, and so holds the zero-point term. The rate at 1 bar is the rate once there times the chance that a molecule is there, in equilibrium with an ideal gas, and free energies have each gas at 1 bar. The film needn't last at these temperatures.", "search": "The cells have 120 such bonds. The potential searched 24 at random, and 24 more whose tops or products were their cell's lowest in a quicker look at the rest. At the random ones it found a saddle at 16, products that didn't last at 4, other bonds reacting too or instead at 2, the molecule falling apart once it was put there at 1 and no path at 1. Those counts aren't DFT's.", "summary_eV": {"the lowest top over the free gas": {"r²SCAN+rVV10": 1.11, "r²SCAN": 1.4, "rev-vdW-DF2": 1.19, "PBE0-D3(BJ)": 1.2}, "the barrier at the bond with the lowest top": {"r²SCAN+rVV10": 1.45, "r²SCAN": 1.47, "rev-vdW-DF2": 1.46, "PBE0-D3(BJ)": 1.5}, "the lowest energy of reaction": {"r²SCAN+rVV10": -1.84, "r²SCAN": -1.6, "rev-vdW-DF2": -1.69, "PBE0-D3(BJ)": -1.75}, "a typical top over the free gas": {"r²SCAN+rVV10": 3.24, "r²SCAN": 3.55, "rev-vdW-DF2": 3.28, "PBE0-D3(BJ)": 3.3, "note": "It's over 3 bonds."}, "a typical barrier": {"r²SCAN+rVV10": 2.58, "r²SCAN": 2.59, "rev-vdW-DF2": 2.56, "PBE0-D3(BJ)": 2.63, "note": "It's over 3 bonds."}, "a typical energy of reaction": {"r²SCAN+rVV10": 1.57, "r²SCAN": 1.88, "rev-vdW-DF2": 1.64, "PBE0-D3(BJ)": 1.56, "note": "It's over 3 bonds."}}, "methods_agree_on": {"the sign of the lowest energy of reaction": true, "the sign of a typical energy of reaction": true, "the order of the bonds' tops": true, "the order of their energies of reaction": true}, "bonds": [{"cell": 1, "atoms_M_and_X": [6, 43], "chosen_for": "being typical", "outcome": "The path has one saddle. The barrier counts from another minimum of the molecule's, which lies 0.25 eV under the path's start. With the rest of the film held, the reacting atoms have no unstable vibration at the top, so their softest stands in for it, and any rate is rougher.", "over_the_free_gas_and_the_bare_film_eV": {"before the top": {"r²SCAN+rVV10": 0.92, "r²SCAN": 1.26, "rev-vdW-DF2": 1.02, "PBE0-D3(BJ)": 0.94}, "top": {"r²SCAN+rVV10": 2.71, "r²SCAN": 3.05, "rev-vdW-DF2": 2.82, "PBE0-D3(BJ)": 2.79}, "products": {"r²SCAN+rVV10": 1.78, "r²SCAN": 2.12, "rev-vdW-DF2": 1.89, "PBE0-D3(BJ)": 1.79}}, "barrier_eV": {"r²SCAN+rVV10": 1.79, "r²SCAN": 1.8, "rev-vdW-DF2": 1.8, "PBE0-D3(BJ)": 1.85}, "r²SCAN+rVV10": {"zero-point_energies_to_add_eV": {"before the top": 0.08, "top": 0.05, "products": 0.17}, "bare_film": {"M's_neighbours_Å": "O 1.62, O 1.63, O 1.64, C 1.89", "X's_neighbours_Å": "Si 1.87, Si 1.89, Si 1.92, Si 1.94", "angles_at_X_from_M_degrees": [107, 114, 117], "distances_Å": {"M–X": 1.89}, "Bader_charges": {"M": 3.14, "X": -2.74}, "gap_at_Γ_eV": {"r²SCAN+rVV10": 5.45, "PBE0-D3(BJ)": 7.16}}, "before the top": {"distances_Å": {"M–X": 1.9, "M–Y": 3.0, "Y–H": 1.32, "X–H": 3.79}, "Bader_charges": {"M": 3.14, "X": -2.73, "Y": -0.45, "H": 0.43}, "Y's_neighbours_Å": "H 1.32", "gap_at_Γ_eV": {"r²SCAN+rVV10": 5.5, "PBE0-D3(BJ)": 7.2}}, "top": {"distances_Å": {"M–X": 2.19, "M–Y": 2.75, "Y–H": 1.9, "X–H": 1.19}, "Bader_charges": {"M": 3.14, "X": -2.25, "Y": -0.66, "H": 0.09}, "gap_at_Γ_eV": {"r²SCAN+rVV10": 4.62, "PBE0-D3(BJ)": 6.36}}, "products": {"distances_Å": {"M–X": 3.1, "M–Y": 2.12, "Y–H": 2.43, "X–H": 1.08}, "Bader_charges": {"M": 3.16, "X": -2.07, "Y": -0.74, "H": -0.04}, "Y's_neighbours_Å": "Si 2.12", "gap_at_Γ_eV": {"r²SCAN+rVV10": 5.46, "PBE0-D3(BJ)": 7.17}}, "atoms_about_M_at_the_top_Å": "Si(M) 0.00 0.00 0.00; O -0.63 0.57 -1.36; O 0.17 -1.59 -0.17; O 1.45 0.55 0.49; H(H) -1.08 0.86 1.13; C(X) -1.36 -0.15 1.70; Cl(Y) -0.48 2.61 0.72; Si 1.94 1.23 1.88; Si -0.22 -0.44 3.22; O 1.11 0.45 3.03; Si -2.59 -1.70 1.55; O -1.51 -2.87 1.22; Si -2.43 1.39 2.34; O -3.15 1.66 0.94; O -1.86 3.01 -1.72; O 1.79 2.79 2.29; O -1.61 2.41 3.30; O -0.97 0.19 4.50; O -3.19 -1.56 3.07; O 0.43 5.35 1.35", "rates": {"25 °C": {"log10_prefactor_per_s": 13.3, "log10_rate_once_there_per_s": -17.1, "log10_rate_at_1_bar_per_s": -41.6, "its_range_over_the_methods": [-47.3, -41.6], "free_energy_of_reaction_eV": 2.41}, "400 °C": {"log10_prefactor_per_s": 13.2, "log10_rate_once_there_per_s": -0.3, "log10_rate_at_1_bar_per_s": -15.7, "its_range_over_the_methods": [-18.2, -15.7], "free_energy_of_reaction_eV": 3.03}, "900 °C": {"log10_prefactor_per_s": 13.1, "log10_rate_once_there_per_s": 5.4, "log10_rate_at_1_bar_per_s": -6.8, "its_range_over_the_methods": [-8.2, -6.8], "free_energy_of_reaction_eV": 3.84}}}}, {"cell": 2, "atoms_M_and_X": [7, 44], "chosen_for": "a low top", "outcome": "The path has one saddle. The barrier counts from another minimum of the molecule's, which lies 0.05 eV under the path's start. With the rest of the film held, the reacting atoms have no unstable vibration at the top, so their softest stands in for it, and any rate is rougher.", "over_the_free_gas_and_the_bare_film_eV": {"before the top": {"r²SCAN+rVV10": -0.44, "r²SCAN": -0.19, "rev-vdW-DF2": -0.41, "PBE0-D3(BJ)": -0.43}, "top": {"r²SCAN+rVV10": 1.36, "r²SCAN": 1.64, "rev-vdW-DF2": 1.38, "PBE0-D3(BJ)": 1.49}, "products": {"r²SCAN+rVV10": 0.8, "r²SCAN": 1.07, "rev-vdW-DF2": 0.78, "PBE0-D3(BJ)": 0.85}}, "barrier_eV": {"r²SCAN+rVV10": 1.8, "r²SCAN": 1.83, "rev-vdW-DF2": 1.78, "PBE0-D3(BJ)": 1.92}, "r²SCAN+rVV10": {"zero-point_energies_to_add_eV": {"before the top": 0.05, "top": 0.04, "products": 0.17}, "bare_film": {"M's_neighbours_Å": "O 1.63, O 1.63, C 1.88, C 1.97", "X's_neighbours_Å": "Si 1.87, Si 1.88, Si 1.88, Si 1.96", "angles_at_X_from_M_degrees": [87, 109, 139], "distances_Å": {"M–X": 1.88}, "Bader_charges": {"M": 3.02, "X": -2.75}, "gap_at_Γ_eV": {"r²SCAN+rVV10": 5.29, "PBE0-D3(BJ)": 6.84}}, "before the top": {"distances_Å": {"M–X": 1.88, "M–Y": 4.01, "Y–H": 1.29, "X–H": 4.53}, "Bader_charges": {"M": 3.02, "X": -2.75, "Y": -0.36, "H": 0.35}, "Y's_neighbours_Å": "H 1.29", "gap_at_Γ_eV": {"r²SCAN+rVV10": 5.29, "PBE0-D3(BJ)": 6.84}}, "top": {"distances_Å": {"M–X": 2.26, "M–Y": 2.63, "Y–H": 1.81, "X–H": 1.18}, "Bader_charges": {"M": 2.96, "X": -2.38, "Y": -0.66, "H": 0.21}, "gap_at_Γ_eV": {"r²SCAN+rVV10": 4.15, "PBE0-D3(BJ)": 5.76}}, "products": {"distances_Å": {"M–X": 2.88, "M–Y": 2.14, "Y–H": 2.08, "X–H": 1.08}, "Bader_charges": {"M": 2.98, "X": -2.16, "Y": -0.72, "H": 0.03}, "Y's_neighbours_Å": "Si 2.14", "gap_at_Γ_eV": {"r²SCAN+rVV10": 5.28, "PBE0-D3(BJ)": 6.93}}, "atoms_about_M_at_the_top_Å": "Si(M) 0.00 0.00 0.00; O -0.88 -0.24 1.33; O 1.13 -1.07 -0.45; H(H) 1.35 1.37 0.12; C -1.20 0.14 -1.58; C(X) 0.95 1.85 -0.88; Cl(Y) 1.69 0.86 1.82; Si -0.65 1.90 -1.82; Si 1.97 1.33 -2.47; Si 1.84 3.45 -0.29; O -0.13 2.62 -3.20; O 1.59 3.94 1.26; O 3.39 3.10 -0.75; Si 0.93 3.87 -3.06", "rates": {"25 °C": {"log10_prefactor_per_s": 12.0, "log10_rate_once_there_per_s": -18.4, "log10_rate_at_1_bar_per_s": -18.7, "its_range_over_the_methods": [-23.1, -18.7], "free_energy_of_reaction_eV": 1.41}, "400 °C": {"log10_prefactor_per_s": 11.8, "log10_rate_once_there_per_s": -1.7, "log10_rate_at_1_bar_per_s": -5.3, "its_range_over_the_methods": [-7.3, -5.3], "free_energy_of_reaction_eV": 2.02}, "900 °C": {"log10_prefactor_per_s": 11.7, "log10_rate_once_there_per_s": 3.9, "log10_rate_at_1_bar_per_s": -0.7, "its_range_over_the_methods": [-1.9, -0.7], "free_energy_of_reaction_eV": 2.81}}}}, {"cell": 2, "atoms_M_and_X": [7, 51], "chosen_for": "a low top", "outcome": "The path has one saddle.", "over_the_free_gas_and_the_bare_film_eV": {"before the top": {"r²SCAN+rVV10": -0.34, "r²SCAN": -0.07, "rev-vdW-DF2": -0.28, "PBE0-D3(BJ)": -0.3}, "top": {"r²SCAN+rVV10": 1.11, "r²SCAN": 1.4, "rev-vdW-DF2": 1.19, "PBE0-D3(BJ)": 1.2}, "products": {"r²SCAN+rVV10": 0.26, "r²SCAN": 0.53, "rev-vdW-DF2": 0.37, "PBE0-D3(BJ)": 0.23}}, "barrier_eV": {"r²SCAN+rVV10": 1.45, "r²SCAN": 1.47, "rev-vdW-DF2": 1.46, "PBE0-D3(BJ)": 1.5}, "r²SCAN+rVV10": {"zero-point_energies_to_add_eV": {"before the top": 0.05, "top": -0.01, "products": 0.16}, "top's_imaginary_wavenumber_with_the_rest_of_the_film_held_per_cm": 412, "bare_film": {"M's_neighbours_Å": "O 1.63, O 1.63, C 1.88, C 1.97", "X's_neighbours_Å": "Si 1.89, Si 1.96, Si 1.96, Si 1.97", "angles_at_X_from_M_degrees": [84, 104, 129], "distances_Å": {"M–X": 1.97}, "Bader_charges": {"M": 3.02, "X": -2.68}, "gap_at_Γ_eV": {"r²SCAN+rVV10": 5.29, "PBE0-D3(BJ)": 6.84}}, "before the top": {"distances_Å": {"M–X": 1.98, "M–Y": 3.97, "Y–H": 1.29, "X–H": 4.14}, "Bader_charges": {"M": 3.02, "X": -2.68, "Y": -0.33, "H": 0.33}, "Y's_neighbours_Å": "H 1.29", "gap_at_Γ_eV": {"r²SCAN+rVV10": 5.27, "PBE0-D3(BJ)": 6.82}}, "top": {"distances_Å": {"M–X": 2.34, "M–Y": 2.67, "Y–H": 1.72, "X–H": 1.29}, "Bader_charges": {"M": 2.98, "X": -2.37, "Y": -0.61, "H": 0.24}, "gap_at_Γ_eV": {"r²SCAN+rVV10": 4.47, "PBE0-D3(BJ)": 6.09}}, "products": {"distances_Å": {"M–X": 3.13, "M–Y": 2.15, "Y–H": 2.02, "X–H": 1.1}, "Bader_charges": {"M": 3.01, "X": -2.18, "Y": -0.71, "H": 0.09}, "Y's_neighbours_Å": "Si 2.15", "gap_at_Γ_eV": {"r²SCAN+rVV10": 5.14, "PBE0-D3(BJ)": 6.71}}, "atoms_about_M_at_the_top_Å": "Si(M) 0.00 0.00 0.00; O 1.01 -1.19 -0.37; O -0.38 0.30 1.54; C 0.62 1.54 -0.89; H(H) -1.54 -0.94 -0.80; C(X) -1.53 -0.09 -1.77; Cl(Y) -1.58 -2.11 0.46; Si -0.91 1.68 -1.92; Si -0.52 -1.08 -3.13; O 0.08 -2.49 -2.59; Si -3.52 -0.20 -1.69; O -2.10 2.76 -1.81; O -4.16 -0.98 -0.40; O -1.60 -1.43 -4.31; O -3.84 -1.18 -2.95", "rates": {"25 °C": {"log10_prefactor_per_s": 13.1, "log10_rate_once_there_per_s": -11.5, "log10_rate_at_1_bar_per_s": -13.3, "its_range_over_the_methods": [-18.2, -13.3], "free_energy_of_reaction_eV": 0.87}, "400 °C": {"log10_prefactor_per_s": 12.4, "log10_rate_once_there_per_s": 1.5, "log10_rate_at_1_bar_per_s": -2.9, "its_range_over_the_methods": [-5.1, -2.9], "free_energy_of_reaction_eV": 1.49}, "900 °C": {"log10_prefactor_per_s": 12.2, "log10_rate_once_there_per_s": 5.9, "log10_rate_at_1_bar_per_s": 0.8, "its_range_over_the_methods": [-0.5, 0.8], "free_energy_of_reaction_eV": 2.29}}}}, {"cell": 2, "atoms_M_and_X": [8, 47], "chosen_for": "being typical", "outcome": "The path has one saddle. The barrier counts from another minimum of the molecule's, which lies 0.05 eV under the path's start.", "over_the_free_gas_and_the_bare_film_eV": {"before the top": {"r²SCAN+rVV10": -0.44, "r²SCAN": -0.19, "rev-vdW-DF2": -0.41, "PBE0-D3(BJ)": -0.43}, "top": {"r²SCAN+rVV10": 2.79, "r²SCAN": 3.07, "rev-vdW-DF2": 2.81, "PBE0-D3(BJ)": 2.9}, "products": {"r²SCAN+rVV10": 1.02, "r²SCAN": 1.3, "rev-vdW-DF2": 1.1, "PBE0-D3(BJ)": 1.04}}, "barrier_eV": {"r²SCAN+rVV10": 3.23, "r²SCAN": 3.26, "rev-vdW-DF2": 3.21, "PBE0-D3(BJ)": 3.33}, "r²SCAN+rVV10": {"zero-point_energies_to_add_eV": {"before the top": 0.05, "top": -0.02, "products": 0.16}, "top's_imaginary_wavenumber_with_the_rest_of_the_film_held_per_cm": 1041, "bare_film": {"M's_neighbours_Å": "O 1.62, O 1.64, C 1.89, C 1.90", "X's_neighbours_Å": "Si 1.88, Si 1.89, Si 1.90, Si 1.93", "angles_at_X_from_M_degrees": [82, 112, 120], "distances_Å": {"M–X": 1.89}, "Bader_charges": {"M": 3.03, "X": -2.74}, "gap_at_Γ_eV": {"r²SCAN+rVV10": 5.29, "PBE0-D3(BJ)": 6.84}}, "before the top": {"distances_Å": {"M–X": 1.89, "M–Y": 6.08, "Y–H": 1.29, "X–H": 5.5}, "Bader_charges": {"M": 3.03, "X": -2.74, "Y": -0.36, "H": 0.35}, "Y's_neighbours_Å": "H 1.29", "gap_at_Γ_eV": {"r²SCAN+rVV10": 5.29, "PBE0-D3(BJ)": 6.84}}, "top": {"distances_Å": {"M–X": 2.12, "M–Y": 2.7, "Y–H": 1.75, "X–H": 1.39}, "Bader_charges": {"M": 3.03, "X": -2.4, "Y": -0.56, "H": 0.18}, "gap_at_Γ_eV": {"r²SCAN+rVV10": 4.28, "PBE0-D3(BJ)": 5.93}}, "products": {"distances_Å": {"M–X": 2.96, "M–Y": 2.1, "Y–H": 2.61, "X–H": 1.1}, "Bader_charges": {"M": 2.99, "X": -2.07, "Y": -0.73, "H": 0.0}, "Y's_neighbours_Å": "Si 2.10", "gap_at_Γ_eV": {"r²SCAN+rVV10": 4.84, "PBE0-D3(BJ)": 6.47}}, "atoms_about_M_at_the_top_Å": "Si(M) 0.00 0.00 0.00; O -0.11 -1.57 -0.28; O 1.32 0.65 -0.64; H(H) -1.27 0.19 -1.27; C 0.10 0.70 1.73; C(X) -1.97 0.76 -0.21; Si -1.22 1.92 1.21; Cl(Y) -0.25 0.03 -2.68; Si -0.04 -2.75 0.82; O -0.14 -1.97 2.25; O -2.81 -1.64 1.10; Si -3.44 -0.23 0.61; Si -2.62 1.53 -1.88; O -1.58 2.77 -2.21; O -2.98 0.25 -2.86; O -4.53 -0.52 -0.55; O -3.29 3.23 0.39; Si -0.61 -1.83 -4.98; O -1.85 -0.79 -5.04", "rates": {"25 °C": {"log10_prefactor_per_s": 13.0, "log10_rate_once_there_per_s": -41.5, "log10_rate_at_1_bar_per_s": -41.8, "its_range_over_the_methods": [-46.3, -41.8], "free_energy_of_reaction_eV": 1.63}, "400 °C": {"log10_prefactor_per_s": 12.3, "log10_rate_once_there_per_s": -11.8, "log10_rate_at_1_bar_per_s": -15.4, "its_range_over_the_methods": [-17.5, -15.4], "free_energy_of_reaction_eV": 2.25}, "900 °C": {"log10_prefactor_per_s": 12.1, "log10_rate_once_there_per_s": -1.7, "log10_rate_at_1_bar_per_s": -6.3, "its_range_over_the_methods": [-7.5, -6.3], "free_energy_of_reaction_eV": 3.05}}}}, {"cell": 2, "atoms_M_and_X": [13, 51], "chosen_for": "being typical", "outcome": "The path has one saddle. With the rest of the film held, the reacting atoms have no unstable vibration at the top, so their softest stands in for it, and any rate is rougher. The products' lowest form is 1.75 eV under the path's own end.", "over_the_free_gas_and_the_bare_film_eV": {"before the top": {"r²SCAN+rVV10": 1.5, "r²SCAN": 1.81, "rev-vdW-DF2": 1.54, "PBE0-D3(BJ)": 1.5}, "top": {"r²SCAN+rVV10": 4.23, "r²SCAN": 4.54, "rev-vdW-DF2": 4.21, "PBE0-D3(BJ)": 4.2}, "products": {"r²SCAN+rVV10": 1.91, "r²SCAN": 2.22, "rev-vdW-DF2": 1.93, "PBE0-D3(BJ)": 1.84}}, "barrier_eV": {"r²SCAN+rVV10": 2.73, "r²SCAN": 2.72, "rev-vdW-DF2": 2.67, "PBE0-D3(BJ)": 2.7}, "r²SCAN+rVV10": {"zero-point_energies_to_add_eV": {"before the top": 0.09, "top": 0.06, "products": 0.17}, "bare_film": {"M's_neighbours_Å": "O 1.60, O 1.64, C 1.87, C 1.89", "X's_neighbours_Å": "Si 1.89, Si 1.96, Si 1.96, Si 1.97", "angles_at_X_from_M_degrees": [84, 103, 112], "distances_Å": {"M–X": 1.89}, "Bader_charges": {"M": 3.01, "X": -2.68}, "gap_at_Γ_eV": {"r²SCAN+rVV10": 5.29, "PBE0-D3(BJ)": 6.84}}, "before the top": {"distances_Å": {"M–X": 1.87, "M–Y": 3.34, "Y–H": 1.31, "X–H": 5.06}, "Bader_charges": {"M": 3.03, "X": -2.69, "Y": -0.41, "H": 0.4}, "Y's_neighbours_Å": "H 1.31", "gap_at_Γ_eV": {"r²SCAN+rVV10": 5.06, "PBE0-D3(BJ)": 6.67}}, "top": {"distances_Å": {"M–X": 2.17, "M–Y": 2.4, "Y–H": 1.72, "X–H": 1.18}, "Bader_charges": {"M": 3.02, "X": -2.24, "Y": -0.64, "H": 0.09}, "other_bonds_changed": {"made": {"Si(M)–H(H)": 1}}, "gap_at_Γ_eV": {"r²SCAN+rVV10": 4.53, "PBE0-D3(BJ)": 6.13}}, "products": {"distances_Å": {"M–X": 3.05, "M–Y": 2.04, "Y–H": 3.76, "X–H": 1.11}, "Bader_charges": {"M": 3.02, "X": -2.01, "Y": -0.76, "H": 0.06}, "Y's_neighbours_Å": "Si 2.04", "other_bonds_changed": {"made": {"Si–Cl(Y)": 1}}, "gap_at_Γ_eV": {"r²SCAN+rVV10": 5.22, "PBE0-D3(BJ)": 6.8}}, "atoms_about_M_at_the_top_Å": "Si(M) 0.00 0.00 0.00; O -1.06 1.05 0.51; O 0.62 0.72 -1.30; H(H) -0.81 -1.44 -0.58; C 1.50 -0.29 1.08; C(X) -0.57 -2.06 0.39; Cl(Y) -1.56 -0.45 -1.76; Si 0.75 -1.85 1.79; Si 2.58 -0.74 -0.48; Si 1.69 1.90 -1.09; Si -2.41 0.71 1.26; C 1.79 -1.90 -1.82; Si 0.42 -3.00 -1.12; Si -2.59 -2.12 0.43; O 1.80 -3.08 1.61; O -0.05 -0.75 -3.92; O -0.70 -3.34 -2.25; O -2.92 -3.09 -0.85; Si -4.37 0.19 -1.01; O -3.92 -0.45 -2.41", "rates": {"25 °C": {"log10_prefactor_per_s": 13.2, "log10_rate_once_there_per_s": -33.0, "log10_rate_at_1_bar_per_s": -67.5, "its_range_over_the_methods": [-72.6, -67.0], "free_energy_of_reaction_eV": 2.55}, "400 °C": {"log10_prefactor_per_s": 13.0, "log10_rate_once_there_per_s": -7.5, "log10_rate_at_1_bar_per_s": -27.3, "its_range_over_the_methods": [-29.6, -27.1], "free_energy_of_reaction_eV": 3.2}, "900 °C": {"log10_prefactor_per_s": 12.9, "log10_rate_once_there_per_s": 1.1, "log10_rate_at_1_bar_per_s": -13.5, "its_range_over_the_methods": [-14.8, -13.4], "free_energy_of_reaction_eV": 4.04}}}}, {"cell": 2, "atoms_M_and_X": [26, 50], "chosen_for": "low products", "outcome": "The path has 2 saddles.", "over_the_free_gas_and_the_bare_film_eV": {"before the top": {"r²SCAN+rVV10": -0.42, "r²SCAN": -0.22, "rev-vdW-DF2": -0.43, "PBE0-D3(BJ)": -0.44}, "top": {"r²SCAN+rVV10": 2.84, "r²SCAN": 3.14, "rev-vdW-DF2": 2.81, "PBE0-D3(BJ)": 2.9}, "products": {"r²SCAN+rVV10": -1.84, "r²SCAN": -1.6, "rev-vdW-DF2": -1.69, "PBE0-D3(BJ)": -1.75}}, "barrier_eV": {"r²SCAN+rVV10": 3.26, "r²SCAN": 3.35, "rev-vdW-DF2": 3.24, "PBE0-D3(BJ)": 3.34}, "r²SCAN+rVV10": {"zero-point_energies_to_add_eV": {"before the top": 0.04, "top": -0.02, "products": 0.17}, "top's_imaginary_wavenumber_with_the_rest_of_the_film_held_per_cm": 1060, "each_step's_start,_saddle_and_end_over_the_path's_start,_at_the_search's_settings,_eV": [[0.0, 3.28, 2.51], [2.51, 2.59, -1.45]], "bare_film": {"M's_neighbours_Å": "O 1.61, O 1.61, O 1.63, C 1.88", "X's_neighbours_Å": "Si 1.88, Si 1.89, Si 1.95, Si 1.97", "angles_at_X_from_M_degrees": [108, 110, 128], "distances_Å": {"M–X": 1.88}, "Bader_charges": {"M": 3.13, "X": -2.72}, "gap_at_Γ_eV": {"r²SCAN+rVV10": 5.29, "PBE0-D3(BJ)": 6.84}}, "before the top": {"distances_Å": {"M–X": 1.88, "M–Y": 4.64, "Y–H": 1.29, "X–H": 4.62}, "Bader_charges": {"M": 3.13, "X": -2.72, "Y": -0.35, "H": 0.34}, "Y's_neighbours_Å": "H 1.29", "gap_at_Γ_eV": {"r²SCAN+rVV10": 5.3, "PBE0-D3(BJ)": 6.84}}, "top": {"distances_Å": {"M–X": 1.99, "M–Y": 2.74, "Y–H": 1.68, "X–H": 1.47}, "Bader_charges": {"M": 3.14, "X": -2.47, "Y": -0.55, "H": 0.27}, "other_bonds_changed": {"made": {"Si–Cl(Y)": 1}}, "gap_at_Γ_eV": {"r²SCAN+rVV10": 4.55, "PBE0-D3(BJ)": 6.29}}, "products": {"distances_Å": {"M–X": 3.76, "M–Y": 2.01, "Y–H": 4.6, "X–H": 1.09}, "Bader_charges": {"M": 3.2, "X": -2.16, "Y": -0.75, "H": 0.11}, "Y's_neighbours_Å": "Si 2.01", "gap_at_Γ_eV": {"r²SCAN+rVV10": 5.22, "PBE0-D3(BJ)": 6.8}}, "atoms_about_M_at_the_top_Å": "Si(M) 0.00 0.00 0.00; O 1.28 0.26 0.91; O -0.83 1.36 -0.13; O 0.85 -0.54 -1.28; H(H) -1.39 -1.20 -0.56; C(X) -1.22 -1.30 0.89; Si 2.24 -1.29 -0.90; Cl(Y) -1.60 -0.64 -2.14; Si 1.65 0.76 2.38; Si -0.35 -1.41 2.84; Si -3.04 -0.55 1.16; C -3.61 0.49 -0.29; Si -1.67 -3.19 0.74; O -2.95 0.46 2.41; Si -3.95 -0.70 -1.88; O -2.30 -3.40 2.30; C -3.20 -3.56 -0.27; O -3.60 -2.17 -2.70", "rates": {"25 °C": {"log10_prefactor_per_s": 12.5, "log10_rate_once_there_per_s": -42.6, "log10_rate_at_1_bar_per_s": -42.8, "its_range_over_the_methods": [-47.4, -42.3], "free_energy_of_reaction_eV": -1.23}, "400 °C": {"log10_prefactor_per_s": 11.8, "log10_rate_once_there_per_s": -12.6, "log10_rate_at_1_bar_per_s": -15.9, "its_range_over_the_methods": [-18.1, -15.7], "free_energy_of_reaction_eV": -0.63}, "900 °C": {"log10_prefactor_per_s": 11.6, "log10_rate_once_there_per_s": -2.4, "log10_rate_at_1_bar_per_s": -6.7, "its_range_over_the_methods": [-8.0, -6.6], "free_energy_of_reaction_eV": 0.16}}}}, {"cell": 3, "atoms_M_and_X": [25, 44], "chosen_for": "being typical", "no_result": "r²SCAN+rVV10 gave no result here. Other bonds reacted."}], "run_times": ["r²SCAN+rVV10 relaxation of the film alone, in VASP, 3 runs (116 atoms): 166 to 203 s each on 16 vCPUs (Intel Xeon).", "a search for the reaction's paths with the learned potential PET-MAD and D3(BJ), 3 runs (118 atoms): 7,149 to 12,837 s each on 8 vCPUs (AMD EPYC).", "r²SCAN+rVV10 search for the saddle and its two sides, in VASP, with the learned potential PET-MAD choosing the steps, 7 runs (118 atoms): 1,698 to 6,224 s each on 16 vCPUs (AMD EPYC).", "r²SCAN+rVV10 relaxation of the products, in VASP, with the learned potential PET-MAD choosing the steps, 7 runs (118 atoms): 188 to 567 s each on 16 vCPUs (AMD EPYC, Intel Xeon).", "single points in r²SCAN+rVV10, then rev-vdW-DF2, then r²SCAN, then PBE0-D3(BJ), in VASP, 21 runs (2 to 118 atoms): 176 to 2,449 s each on 16 vCPUs (AMD EPYC, Intel Xeon).", "r²SCAN+rVV10 vibrations of the reacting atoms, by finite differences, in VASP, 24 runs (116 to 118 atoms): 623 to 2,843 s each on 16 vCPUs (AMD EPYC, Intel Xeon).", "r²SCAN+rVV10 single points with no spin, opposed spins and as a triplet, in VASP, 12 runs (118 atoms): 506 to 1,083 s each on 16 vCPUs (AMD EPYC, Intel Xeon).", "r²SCAN+rVV10 relaxation of the film once the gas is taken out, in VASP, with the learned potential PET-MAD choosing the steps, 6 runs (116 atoms): 212 to 339 s each on 16 vCPUs (AMD EPYC, Intel Xeon).", "r²SCAN+rVV10 relaxation and vibrations of the free gas, in VASP (2 atoms): 303 s on 16 vCPUs (Intel Xeon)."]}